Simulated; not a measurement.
{"formula": "Cd2Sn2SbP3", "space_group": "C2", "property": "lattice thermal conductivity", "of": {"temperature_K": 300}, "method": {"name": "the phonons' Boltzmann equation with three-phonon, four-phonon and isotope scattering, and wave-like tunnelling between branches, on forces from r²SCAN+rVV10", "program": "The DFT code, phono3py 4.13 and FourPhonon 1.3, with our own scripts for the force constants", "known_error": "In our test of r²SCAN near 300 K on 44 crystals that are bonded in three dimensions, it lay typically 13% above single crystals' measured values and 50% above polycrystals', and one in ten was off by a factor of 2."}, "notes": ["Sb and P are ordered here on sites with like surroundings, over which a real sample may mix them at random. The conductivity is the ordered model's. Scattering by disorder is left out, so the disordered alloy's may be several times lower, above all where it mixes unlike masses.", "The conductivity is a mean over directions, for the perfect lattice as it is at 0 K, whether or not that survives to this temperature.", "The force constants were fitted to the forces in 178 randomly displaced supercells, with Born charges found by perturbation theory with r²SCAN.", "The strongest bonds set the cubic forces' share, which says little of a loosely held atom.", "The carriers' medians are weighted by the heat that each mode carries, and that of the free path needn't be the product of the other two. These medians follow whichever modes still carry the heat, so more scattering can raise them.", "Branches are counted from the lowest at each wavevector.", "The phonons' mesh has 1,430 wavevectors, and a listed mode's share of the heat is that of all its equivalent wavevectors together. The modes nearest Γ also stand for the longer waves that the mesh misses, so their shares, and those of the lowest frequencies, depend on the mesh. The four-phonon rates are sampled at random, so the lifetime and share of a mode that is scattered mostly that way can be far off.", "Tunnelling between branches is in the conductivity, and is left out of the shares of the heat and of the medians.", "The grains' walls are taken to scatter every phonon. The values by axis within one grain have the bulk crystal's tunnelling.", "Wavevectors q are in the reciprocal axes of the conventional cell.", "The values leave out spin–orbit coupling."], "caution": "The crystal's structure or ground state is in some doubt; see the notes after the results.", "structure": {"cell": {"a": 13.273, "b": 6.029, "c": 6.097, "beta": 116.65}, "sites": [["Cd", "4c", 0.1358, 0, 0.8632], ["Sn", "4c", 0.1286, 0.5332, 0.3909], ["Sb", "2a", 0, 0.2603, 0], ["P", "2b", 0, 0.7672, 0.5], ["P", "4c", 0.2505, 0.2739, 0.7393]], "relaxed_in": "r²SCAN+rVV10", "starting_structure": "a calculated one from the Open Quantum Materials Database"}, "values": {"conductivity_W_per_m_K": 8.4, "conductivity_by_axis_W_per_m_K": {"a": 8.3, "b": 7.6, "c": 9.1}, "isotopically_pure_conductivity_W_per_m_K": 8.6, "conductivity_in_100_nm_grains_W_per_m_K": 3.3, "conductivity_by_axis_within_one_100_nm_grain_W_per_m_K": {"a": 3.2, "b": 3.2, "c": 3.5}, "frequency_below_which_heat_is_carried_in_100_nm_grains_cm-1": {"50%": 47, "90%": 109}, "percent_of_heat_by_the_lowest_three_branches_in_100_nm_grains": 54, "lattice_thermal_diffusivity_mm2_per_s": 6.0, "isochoric_heat_capacity_MJ_per_m3_K": 1.41, "heat_carriers": {"median_free_path_nm": 260, "median_speed_km_per_s": 2.2, "median_lifetime_ps": 110, "percent_of_heat_capacity_that_carries_half_the_heat": 0.46}, "frequency_below_which_heat_is_carried_cm-1": {"50%": 30, "90%": 78}, "percent_of_heat_by_frequency_cm-1": {"0 to 20": 25, "20 to 40": 44, "40 to 60": 14, "60 to 80": 7, "80 to 100": 4, "100 to 120": 3, "over 120": 3}, "percent_of_heat_by_branch": {"1": 28, "2": 29, "3": 23, "4": 2, "5": 3, "6": 3, "7 to 24": 14}, "modes_that_carry_the_most_heat": [{"branch": 3, "at": "q = (0, 0, 1/11)", "equivalent_wavevectors": 2, "frequency_cm-1": 24, "speed_km_per_s": 4.3, "lifetime_ps": 240, "percent_of_heat": 2.8}, {"branch": 3, "at": "q = (1/5, 0, 0)", "equivalent_wavevectors": 2, "frequency_cm-1": 22, "speed_km_per_s": 3.9, "lifetime_ps": 280, "percent_of_heat": 2.6}, {"branch": 3, "at": "q = (0, 1/13, 1/11)", "equivalent_wavevectors": 4, "frequency_cm-1": 32, "speed_km_per_s": 4.4, "lifetime_ps": 130, "percent_of_heat": 2.5}, {"branch": 3, "at": "q = (0, 1/13, 0)", "equivalent_wavevectors": 2, "frequency_cm-1": 17, "speed_km_per_s": 4.0, "lifetime_ps": 330, "percent_of_heat": 2.5}, {"branch": 3, "at": "q = (1/5, 0, −1/11)", "equivalent_wavevectors": 2, "frequency_cm-1": 26, "speed_km_per_s": 4.2, "lifetime_ps": 220, "percent_of_heat": 2.5}, {"branch": 3, "at": "q = (1/5, 1/13, 0)", "equivalent_wavevectors": 4, "frequency_cm-1": 31, "speed_km_per_s": 4.1, "lifetime_ps": 140, "percent_of_heat": 2.4}, {"branch": 1, "at": "q = (0, 0, 1/11)", "equivalent_wavevectors": 2, "frequency_cm-1": 12, "speed_km_per_s": 2.6, "lifetime_ps": 480, "percent_of_heat": 2.0}, {"branch": 2, "at": "q = (0, 1/13, 1/11)", "equivalent_wavevectors": 4, "frequency_cm-1": 16, "speed_km_per_s": 2.7, "lifetime_ps": 260, "percent_of_heat": 1.9}], "heat_capacity_weighted_anharmonic_linewidth_percent_of_frequency": 0.83, "cubic_forces_at_classical_thermal_displacements_percent_of_harmonic": 18, "four_phonon_percent_of_heat_carrying_phonons_scattering": 15, "tunnelling_percent_of_conductivity": 1}, "ground_state": {"method": "r²SCAN+rVV10", "program": "dft", "energy_above_hull_meV_per_atom": 25, "magnetic_order": "none"}, "notes_on_the_results": {"notes": ["The conductivity would be 20% higher without four-phonon scattering, and 1% lower in the relaxation-time approximation.", "Our own correction for the longest sound waves, which phono3py's mesh samples poorly, gives 15% of the conductivity.", "By the fitted force constants, the lowest optical mode at Γ is 49 cm⁻¹, with 57% of its kinetic energy on Cd, 20% on Sn and 15% on Sb; and the lowest mode of the waves that double the cell, at q = (1/2, 1/2, 1/2), is 39 cm⁻¹, with 51% of its kinetic energy on Cd, 31% on Sb and 13% on Sn. Under 40 cm⁻¹ the fit can be off by tens of cm⁻¹, and can hide a weak instability.", "A separate calculation of its harmonic spectrum, by frozen waves, found no imaginary mode at its own wavevectors.", "The remaining notes are on the crystal's structure and ground state.", "In r²SCAN+rVV10, a gap as narrow as this crystal's is often half the real one, or less."]}, "run_times": {"this_property": ["Drawing of randomly displaced supercells: 2 s on 4 vCPUs (AMD EPYC).", "r²SCAN+rVV10 single point, 182 runs: from 12 s (32 atoms, 16 k-points) to 71 s (40 atoms, 32 k-points) on 16 vCPUs, summing to 74 min.", "r²SCAN DFPT permittivity and Born charges with their ground state (8 atoms, 200 k-points, further k-points of its own for the field's response): 3.2 min on 16 vCPUs (AMD EPYC).", "phono3py and FourPhonon, phonon Boltzmann transport with three-phonon scattering and randomly sampled four-phonon processes, after a fit of force constants to given forces (8 atoms, 1,430 three-phonon q-points): 5.7 min on 16 vCPUs (AMD EPYC).", "Together these used 22 vCPU-hours."]}}